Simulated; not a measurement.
{"formula": "Ir3Zn22", "space_group": "C2/m", "property": "electric field gradients and quadrupole couplings", "method": {"name": "r²SCAN", "program": "dft", "known_error": "In our tests on 74 crystals, 83 quadrupole couplings of various elements lay typically 10% from the measured ones, and within 25% four times in five, though small ones can be far off."}, "notes": ["Spin–orbit coupling is left out, which can move the gradients at and beside Ir. In our tests it moved some heavy elements' by next to nothing, and Bi's in Bi₂Se₃ by over half."], "caution": "Some of these results are doubtful; see the notes after them.", "structure": {"cell": {"a": 13.331, "b": 7.55, "c": 7.655, "beta": 110.07}, "sites": [["Ir", "2a", 0, 0, 0], ["Ir", "4i", 0.3422, 0, 0.5556], ["Zn", "4h", 0, 0.3202, 0.5], ["Zn", "4i", 0.0282, 0, 0.673], ["Zn", "4i", 0.1699, 0, 0.2832], ["Zn", "4i", 0.3127, 0, 0.8796], ["Zn", "4i", 0.3566, 0, 0.2246], ["Zn", "8j", 0.043, 0.2988, 0.1868], ["Zn", "8j", 0.1576, 0.1847, 0.9534], ["Zn", "8j", 0.1918, 0.1915, 0.6053]], "relaxed_in": "r²SCAN", "starting_structure": "a guess, made by putting other elements into another crystal's structure, and relaxing or resizing it with learned potentials"}, "values": {"sites": null}, "ground_state": {"method": "r²SCAN", "program": "dft", "energy_above_hull_meV_per_atom": 0, "magnetic_order": "none"}, "notes_on_the_results": {"notes": ["The gradients are for atoms at rest. Vzz is the tensor's principal value of largest size, in 10²¹ V/m², and η its asymmetry. C_Q is the size of eQVzz/h, for ¹⁹¹Ir, which has spin 3/2 and Q = +816 mb (Stone, IAEA, INDC(NDS)-0833, 2021). A site's number counts its element's sites in the structure's order. None is given as a value, since a gradient at Ir didn't settle.", "At Ir1, Vzz = −4.64 towards a neighbouring Zn and η = 0.47, so ¹⁹¹Ir has C_Q = 91.5 MHz and its NQR line at 47.4 MHz. A coarser mesh of k-points changes it by 14%.", "The gradient at Ir2 didn't settle, since its Vzz of about −1.46 changes by 0.51 on a coarser mesh of k-points.", "By Löwdin's projections, Ir1's d orbitals hold 8.63 electrons, and dxy + dx²−y² − (dxz + dyz)/2 − dz² is +0.05, with z along the axis of Vzz. These counts move charge from anions to cations, so they compare only between sites with like neighbours, and to about 0.03 electron. A positive imbalance makes Vzz more positive, but uneven p orbitals, which aren't counted, often outweigh it.", "Vzz at other sites: Zn1 −6.69 (with η = 0.82, so of unsure sign), Zn2 −6.45, Zn3 −14.0, Zn4 −5.66, Zn5 −8.83, Zn6 −10.6, Zn7 −6.08, Zn8 +7.74 (with η = 0.84, so of unsure sign).", "At another element's site that isn't called unsure, a coarser mesh of k-points may change the gradient by up to a quarter, or by 0.04 × 10²¹ V/m² where it is small."]}, "run_times": {"this_property": ["r²SCAN single point with electric field gradients, 2 runs (25 atoms, 800 eV cutoff): 81 s (144 k-points) and 2.2 min (280 k-points) on 16 vCPUs (AMD EPYC).", "r²SCAN single point (25 atoms, 245 k-points): 48 s on 16 vCPUs (AMD EPYC).", "Together these used 69 vCPU-minutes."]}}